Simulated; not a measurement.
{"formula": "SrFe2(PO4)2·2H2O", "space_group": "C2/m", "property": "electric field gradients and quadrupole couplings", "method": {"name": "r²SCAN+U (U = 2.5 eV on Fe)", "program": "dft", "known_error": "In our tests on 74 crystals, none a known magnet or with a U, 83 quadrupole couplings lay typically 10% from the measured ones, but small ones can be far off, and in four salts with nearly degenerate d orbitals Fe's Mössbauer splittings were mostly 1.6 to 3 times too large."}, "notes": ["The gradients are for atoms at rest. Vzz is the tensor's principal value of largest size. A coupling is the size of eQVzz/h, for the isotope's tabulated quadrupole moment Q (Stone, IAEA, INDC(NDS)-0833, 2021). A site's number counts its element's sites in the structure's order.", "The gradients are those of the magnetic state, whose order, uneven filling of the orbitals or slight distortion can give a site a gradient or an asymmetry that the structure's symmetry forbids. Where it makes a site's atoms differ, the largest is given. An NQR line leaves out the hyperfine field of that order, which would split it.", "Our tests had no ²H. Where water or a CH₃, NH₃ or NH₄ group turns, a measured coupling is an average, and can be far smaller.", "The remaining notes are on the crystal's structure and ground state.", "In our tests on oxides, the gap in r²SCAN with a U missed measured ones by 0.5 eV on average, and was about as often too wide as too narrow.", "r²SCAN+U can choose the wrong magnetic order, or give one to a crystal that really has none."], "caution": "The crystal's structure or ground state is in some doubt; see the notes after the results.", "structure": {"cell": {"a": 8.97, "b": 6.174, "c": 7.582, "beta": 115.25}, "sites": [["Sr", "2a", 0, 0, 0], ["Fe", "4f", 0.25, 0.25, 0.5], ["H", "4i", 0.0679, 0, 0.6377], ["H", "4i", 0.2469, 0, 0.7931], ["P", "4i", 0.4122, 0, 0.218], ["O", "4i", 0.1778, 0, 0.6444], ["O", "4i", 0.2915, 0, 1.0033], ["O", "4i", 0.3037, 0, 0.3336], ["O", "8j", 0.0222, 0.2944, 0.2677]], "relaxed_in": "r²SCAN+U (U = 2.5 eV on Fe)", "starting_structure": "a calculated one from the Open Quantum Materials Database"}, "values": {"sites": {"Sr": {"Vzz_1e21_V_per_m2": -4.4, "asymmetry": 0.56, "isotope": "87Sr", "quadrupole_coupling_size_MHz": 32.5, "highest_NQR_line_MHz": 5.28}, "Fe": {"Vzz_1e21_V_per_m2": 16.3, "asymmetry": 0.31}, "H1": {"Vzz_1e21_V_per_m2": 4.17, "asymmetry": 0.15, "isotope": "2H", "quadrupole_coupling_size_MHz": 0.288, "highest_NQR_line_MHz": 0.227}, "H2": {"Vzz_1e21_V_per_m2": 1.9, "asymmetry": 0.19, "isotope": "2H", "quadrupole_coupling_size_MHz": 0.131, "highest_NQR_line_MHz": 0.105}, "P": {"Vzz_1e21_V_per_m2": -1.18, "asymmetry": 0.41}, "O1": {"Vzz_1e21_V_per_m2": -12.2, "asymmetry": 0.76, "Vzz_axis": "along b", "isotope": "17O", "quadrupole_coupling_size_MHz": 7.55, "highest_NQR_line_MHz": 2.08}, "O2": {"Vzz_1e21_V_per_m2": 9.16, "asymmetry": 0.19, "Vzz_axis": "towards a neighbouring P", "isotope": "17O", "quadrupole_coupling_size_MHz": 5.67, "highest_NQR_line_MHz": 1.69}, "O3": {"Vzz_1e21_V_per_m2": 9.38, "asymmetry": 0.18, "Vzz_axis": "towards a neighbouring P", "isotope": "17O", "quadrupole_coupling_size_MHz": 5.8, "highest_NQR_line_MHz": 1.73}, "O4": {"Vzz_1e21_V_per_m2": 9.31, "asymmetry": 0.28, "Vzz_axis": "towards a neighbouring P", "isotope": "17O", "quadrupole_coupling_size_MHz": 5.76, "highest_NQR_line_MHz": 1.7}}}, "ground_state": {"method": "r²SCAN+U", "program": "dft", "energy_above_hull_meV_per_atom": 19, "magnetic_order": "antiferromagnetic"}, "notes_on_the_results": {"notes": ["By Löwdin's projections, O1's p orbital along the axis of Vzz holds 1.91 electrons, and the two across it 1.59 each on average; O3's p orbital along the axis of Vzz holds 1.57 electrons, and the two across it 1.80 each on average; O4's p orbital along the axis of Vzz holds 1.57 electrons, and the two across it 1.80 each on average. These counts move charge from anions to cations, so they compare only between sites with like neighbours, and to about 0.03 electron. In our tests such counts followed large changes of a gradient, but not always those of about 10%.", "The remaining notes are on the crystal's structure and ground state.", "The electrons with a U may settle in several states, and this is the lowest that a search found in this cell."]}, "run_times": {"this_property": ["r²SCAN+U single point with electric field gradients (38 atoms, 120 k-points, spin-polarised): 44 s on 16 vCPUs (Intel Xeon).", "r²SCAN+U single point (38 atoms, 120 k-points, spin-polarised): 74 s on 16 vCPUs (Intel Xeon).", "Together these used 31 vCPU-minutes."]}}